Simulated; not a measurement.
{"formula": "BaCl2·H2O", "space_group": "Pnma", "property": "Seebeck coefficient against doping and temperature", "of": {"carriers": "holes"}, "method": {"name": "Boltzmann equation at a constant relaxation time, on r²SCAN's bands with spin–orbit coupling", "program": "The DFT code and BoltzTraP2 26.3.1", "known_error": "In our only tests with gaps over 1 eV in r²SCAN, on three oxides and TiCoSb, whose gaps reach 2.2 eV, it fell short of all 14 measured coefficients, typically by a third. Our checks add no k-points between the lines that a note describes, so a value can occasionally be off by several times what they show, above all where many bands cross near an edge, as in a supercell."}, "notes": ["Each mass is that of one parabolic band with as many holes and the same conductivity or Seebeck coefficient.", "The values without an axis are for grains of all orientations side by side.", "While one sign of carrier conducts, the coefficient depends on how the relaxation time changes with energy, and not on its length. The second set of values has scattering in proportion to the density of states, which in doped crystals missed measurements by more, nearly always falling short, and sometimes had the wrong sign.", "Doping only moves the Fermi level in the static crystal's bands, which is crude at 10²¹ per cm³. Phonon drag and polarons are left out, and whether the crystal can be so doped or so heated isn't calculated.", "The remaining notes are on the crystal's structure and ground state.", "The gap in r²SCAN is typically 20 to 30% too narrow, by our tests."], "caution": "Some of these results are doubtful; see the notes after them.", "values": {"net_doping_per_cm3": [1e+18, 1e+19, 1e+20, 1e+21], "seebeck_coefficient_microvolt_per_K": {"300 K": [595, 398, 214, 87], "600 K": [721, 523, 328, 155], "900 K": [788, 590, 392, 205]}, "seebeck_coefficient_with_scattering_by_density_of_states_microvolt_per_K": {"300 K": [513, 316, 131, 4], "600 K": [628, 430, 235, 62], "900 K": [700, 502, 305, 117]}, "seebeck_coefficient_by_axis_microvolt_per_K": {"a": {"300 K": [576, 379, 194, 66], "600 K": [695, 497, 302, 131], "900 K": [766, 568, 371, 186]}, "b": {"300 K": [622, 426, 243, 110], "600 K": [747, 549, 353, 173], "900 K": [803, 604, 407, 214]}, "c": {"300 K": [608, 411, 224, 84], "600 K": [732, 534, 339, 168], "900 K": [802, 604, 407, 220]}}, "conductivity_over_relaxation_time_1e18_per_ohm_m_s": {"300 K": [0.011, 0.11, 1.0, 6.3], "600 K": [0.0061, 0.061, 0.59, 4.6], "900 K": [0.0038, 0.038, 0.38, 3.3]}, "conductivity_over_relaxation_time_by_axis_1e18_per_ohm_m_s": {"a": {"300 K": [0.018, 0.18, 1.6, 7.9], "600 K": [0.0083, 0.083, 0.79, 5.4], "900 K": [0.0047, 0.047, 0.45, 3.7]}, "b": {"300 K": [0.0096, 0.095, 0.91, 7.5], "600 K": [0.0066, 0.066, 0.65, 5.6], "900 K": [0.0046, 0.046, 0.45, 4.1]}, "c": {"300 K": [0.0058, 0.057, 0.54, 3.4], "600 K": [0.0034, 0.034, 0.33, 2.6], "900 K": [0.0023, 0.023, 0.22, 2.0]}}, "fermi_level_below_the_valence_band_top_eV": {"300 K": [-0.12, -0.06, 0.01, 0.11], "600 K": [-0.31, -0.19, -0.07, 0.07], "900 K": [-0.54, -0.36, -0.18, 0.0]}, "conductivity_mass_in_electron_masses": {"300 K": [2.5, 2.5, 2.8, 4.5], "600 K": [4.6, 4.6, 4.8, 6.2], "900 K": [7.3, 7.3, 7.5, 8.7]}, "seebeck_mass_in_electron_masses": {"300 K": [2.2, 2.2, 2.3, 3.1], "600 K": [2.9, 2.9, 3.0, 3.2], "900 K": [3.3, 3.3, 3.3, 3.3]}, "highest_power_factor_over_relaxation_time_1e10_W_per_m_K2_s": {"300 K": 5.3, "600 K": 11, "900 K": 14}, "doping_at_that_power_factor_per_cm3": {"300 K": 3e+20, "600 K": 8e+20, "900 K": 1e+21}, "seebeck_coefficient_at_that_power_factor_microvolt_per_K": {"300 K": 138, "600 K": 168, "900 K": 205}, "gap_of_these_bands_eV": 5.89}, "structure": {"cell": {"a": 11, "b": 4.515, "c": 9.124}, "sites": [["Ba", "4c", 0.1916, 0.25, 0.1013], ["O", "4c", 0.1535, 0.25, 0.5912], ["H", "4c", 0.0824, 0.25, 0.6551], ["H", "4c", 0.1185, 0.25, 0.494], ["Cl", "4c", 0.3783, 0.25, 0.8297], ["Cl", "4c", 0.3967, 0.25, 0.377]], "relaxed_in": "r²SCAN", "starting_structure": "a calculated one from the Materials Project"}, "ground_state": {"method": "r²SCAN", "program": "dft", "energy_above_hull_meV_per_atom": 1, "magnetic_order": "none"}, "notes_on_the_results": {"notes": ["The bands have a gap of 5.89 eV, against a gap of 5.92 eV without spin–orbit coupling.", "Within 0.3 eV of their top, the valence bands have maxima at Γ (one valley), at a point near k = (0.5, 0.19, 0) (2 valleys, 0.10 eV lower), at Γ (one valley, 0.12 eV lower), at the zone-boundary point k = (0, 0.5, 0) (one valley, shared by 2 bands, 0.21 eV lower) and further off at other points. Here k is in the reciprocal axes of the conventional cell. Valleys with a barrier of under 15 meV between them count as one. Where two bands cross, the interpolation can make the crossing look like a valley.", "The sums count the calculated bands' states within 1.2 eV of the band edges, with BoltzTraP2's limit on the Fermi function's argument (fd._FD_XMAX) set to 60. For the second set, our script finds the mean squared velocity at each energy in bins of 0.005 meV, on up to eight randomly shifted k-meshes.", "BoltzTraP2 interpolated the bands from 205 k-points that symmetry leaves distinct, and misses further points near the edges by about 2 meV. The crystal's lattice planes lie up to 11.0 Å apart, so each k-point near a band edge was put on a line of 12 across the zone, at right angles to those planes. As a check, the sums were repeated with lines of half as many, and with a Fourier series that is smoother from one line to the next, each time with other random shifts. That changes the given tables of Seebeck coefficients and conductivities by 4% or less, with a coefficient's size taken as at least 86 μV/K and at most 500.", "The highest power factor is sought among the dopings of 10¹⁷ to 10²¹ per cm³ that give the coefficient the carriers' own sign, and leave the Fermi level within 0.5 eV of the gap. At 900 K it is still rising at one of those limits."]}, "run_times": {"this_property": ["r²SCAN+SOC single point with band energies, 3 runs (24 atoms, 24 k-points): from 21 s (bands at 24 k-points) to 43 s (bands at 56 k-points) on 16 vCPUs (AMD EPYC), summing to 93 s.", "r²SCAN+SOC single point with band energies (24 atoms, 24 k-points, bands at 128 k-points): 78 s on 16 vCPUs (Intel Xeon).", "BoltzTraP2, band interpolation and Boltzmann transport, 3 runs (24 atoms, 29 bands): from 29 s (147 irreducible k-points) to 32 s (205 irreducible k-points) on 4 vCPUs (AMD EPYC), summing to 91 s.", "BoltzTraP2, band interpolation and search for valleys (24 atoms, 29 bands, 83 irreducible k-points): 3 s on 4 vCPUs (Intel Xeon).", "Together these used 52 vCPU-minutes."]}}